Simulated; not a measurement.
{"formula": "Ti3Ga", "space_group": "I4/mmm", "property": "electric field gradients and quadrupole couplings", "method": {"name": "r²SCAN", "program": "dft", "known_error": "In our tests on 74 crystals, none a known magnet or with a U, 83 quadrupole couplings lay typically 10% from the measured ones, but small ones can be far off, and in four salts with nearly degenerate d orbitals Fe's Mössbauer splittings were mostly 1.6 to 3 times too large."}, "notes": ["The gradients are for atoms at rest. Vzz is the tensor's principal value of largest size. A coupling is the size of eQVzz/h, for the isotope's tabulated quadrupole moment Q (Stone, IAEA, INDC(NDS)-0833, 2021). A site's number counts its element's sites in the structure's order.", "The gradients are those of the magnetic state, whose order, uneven filling of the orbitals or slight distortion can give a site a gradient or an asymmetry that the structure's symmetry forbids. Where it makes a site's atoms differ, the largest is given. An NQR line leaves out the hyperfine field of that order, which would split it."], "caution": "Some of these results are doubtful; see the notes after them.", "values": {"sites": {"Ti1": {"Vzz_1e21_V_per_m2": -6.05, "asymmetry": 0.06, "isotope": "49Ti", "quadrupole_coupling_size_MHz": 36.1, "highest_NQR_line_MHz": 7.74}, "Ti2": {"Vzz_1e21_V_per_m2": 0.64, "asymmetry": 0.31, "isotope": "49Ti", "quadrupole_coupling_size_MHz": 3.82, "highest_NQR_line_MHz": 0.81}, "Ga": {"Vzz_1e21_V_per_m2": 1.24, "asymmetry": 0.1, "Vzz_axis": "at 85° to its shortest bond (to Ti)", "isotope": "69Ga", "quadrupole_coupling_size_MHz": 5.13, "highest_NQR_line_MHz": 2.57}}}, "structure": {"cell": {"a": 3.907, "c": 8.586}, "sites": [["Ti", "2a", 0, 0, 0], ["Ti", "4d", 0, 0.5, 0.25], ["Ga", "2b", 0, 0, 0.5]], "relaxed_in": "r²SCAN", "starting_structure": "a calculated one from the Open Quantum Materials Database"}, "ground_state": {"method": "r²SCAN", "program": "dft", "energy_above_hull_meV_per_atom": 5, "magnetic_order": "antiferromagnetic"}, "notes_on_the_results": {"notes": ["By Löwdin's projections, Ga's p orbital along the axis of Vzz holds 0.99 electrons, and the two across it 0.96 each on average. These counts move charge from anions to cations, so they compare only between sites with like neighbours, and to about 0.03 electron. In our tests an imbalance of under 0.2 electron followed the gradient poorly.", "At Ti1 and Ti2, a coarser mesh of k-points may change the gradient by up to a quarter, or by 0.04 × 10²¹ V/m² where it is small.", "The remaining notes are on the crystal's structure and ground state.", "The crystal lies 5 meV per atom above another structure of this formula, a measured one (COD 1523233) in space group P6_3/mmc.", "DFT often gives a metal weak moments that the real one lacks, so this one's may not be real.", "In its magnetic order, a distortion strains the crystal by up to 0.8% and shifts atoms by up to 0.01 Å, which is averaged out in the structure that is given."]}, "run_times": {"this_property": ["r²SCAN single point with electric field gradients, 2 runs (8 atoms, spin-polarised): 45 s (1,512 k-points) and 63 s (3,240 k-points) on 16 vCPUs (AMD EPYC).", "r²SCAN single point (8 atoms, 1,600 k-points, spin-polarised): 1.7 min on 16 vCPUs (Intel Xeon).", "Together these used 56 vCPU-minutes."]}}